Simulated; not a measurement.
{"fragment": "SiHI2", "formula": "SiHI2", "covered_by": "(Cp)*, 7 in the cell, or 3.9 a nm²", "abbreviations": {"Cp": "cyclopentadienyl, C5H5"}, "face": "C54-TiSi₂(111)", "about": "Part of a network of reactions for the thermal atomic layer deposition of TiSi2 on itself. The slab was cut from the crystal at rev-vdW-DF2's lattice (a = 4.805, b = 8.267, c = 8.541 Å), and is 6.9 Å thick, with its lowest 42% of atoms held and Si outermost. In rev-vdW-DF2 it had the lowest surface energy of 26 endings of 9 low-index faces that aren't polar, each in its smallest cell, at chemical potentials midway between those of the film's equilibria with its two neighbouring solids. In rev-vdW-DF2's tests of this slab with Cl, CO and an adatom, a finer k-mesh than the energies' moved an energy of adsorption by up to 0.01 eV (1.1%), a wider cell (where the site was the same) by 0.006 eV (0.5%), and more held layers by 0.04 eV (3.5%), where the percentages are of those energies' mean size. The film is taken to be this form of the crystal, though it may grow in another, or be amorphous.", "method": "Plane-wave PAW DFT in our DFT code. rev-vdW-DF2 made the structures and vibrations, from starts that learned potentials proposed, and r²SCAN+rVV10, optB88-vdW and RPBE are single points on those structures. optB88-vdW is close kin to rev-vdW-DF2, so their agreement shows little. RPBE has no dispersion, so it binds large fragments too weakly, to the slab and to each other. A star marks what is adsorbed. Energies are electronic, with no zero-point energy unless they say so. PET-MAD ran with D3 dispersion. The slab is Ti32Si64, with its lowest 40 atoms held, in a cell of 1.82 nm² by 25 Å, with a dipole correction. Its k-mesh is 2×2 shifted for structures and 2×2 shifted for energies, which are extrapolated from a Gaussian smearing of 0.2 eV. Each energy had a search for lower electronic states. rev-vdW-DF2's also tested for a magnet, and the other methods have spin only where it found one. In a bond or a structure the slab's atoms are marked (s) and the layer's (l), and z is from the slab's highest atom under the layer alone. Atoms count as bonded within 1.22 times the sum of their covalent radii plus 0.1 Å, and hollows of different stacking aren't told apart. Wavenumbers are with the slab held still, so by the reduced mass the stretch of a bond to one of its atoms is too low, by up to about half where that atom is much the lighter. The layer is held still too, so the stretch of a heavy atom's bond to one of its light atoms can be several times too low. The layer's copies are spectators, and whatever the equation names is added to them. Every structure has that same count, which stay whole on the slab but are arranged anew, and its energy is taken against the layer alone, as its own search arranged it, which needn't be the lowest way. What is added can squeeze the spectators into the rest of a small cell, which can cost more than on a wide face at this coverage. Only a metal atom that is added, bare or in a complex, may bond to spectators, and not if one of its ligands is their like. Any other bond to one counts as another species, and so as another step. Whether such a layer would form, or last at a process's temperature, isn't tested here.", "the_layer_alone_in_rev-vdW-DF2": {"copies_by_their_bonds": {"C to 1 Si": 6, "C to 1 Si and 1 Ti; H to 1 Ti": 1}}, "known_errors": ["Against 9 binding energies of H, O and small molecules on Ru, Rh and Ir, derived from measurements, the mean absolute error was 0.33 eV (29% of the mean size) in rev-vdW-DF2, 0.49 (43%) in r²SCAN+rVV10, 0.33 (29%) in optB88-vdW and 0.29 (25%) in RPBE. In rev-vdW-DF2, all of them were too strong. RPBE's error is mostly that of NH₃ and two alkanes, which it binds too weakly or not at all. In rev-vdW-DF2, 7 differences between them of over 0.2 eV (0.61 on average) were 25% off, and 100% had the right sign. So rev-vdW-DF2 missed our pass mark (0.2 eV and 25%, with differences under 50% off and 85% right in sign). Trends between faces are barely tested. No measured case had a halogen, a precursor or a large ligand, or was on Mo or a compound.", "That check is of clean faces. Among spectators only two values were checked, water's binding among O on Ru and CO's barrier to burning among O on Rh (with 0.44 of a layer, against the measured 0.5), and the mean absolute error was 0.18 eV (20% of the mean size) in rev-vdW-DF2, 0.33 (37%) in r²SCAN+rVV10, 0.18 (21%) in optB88-vdW and 0.27 (30%) in RPBE. These are too few for a pass.", "A lower arrangement may exist. A fragment that is no step's reactant has seldom had such a start.", "Of 161 random states and tops on covered faces, a search twice as long from another seed found one lower by over 0.1 eV for 29 (18%), by 1.12 eV at most, and only a higher one for 25. It found one for 1 of the 2 that had none.", "In 14 random cases with no spin in the narrower cells, VASP's r²SCAN+rVV10 gave the saddles' heights over their two ends within 0.008 eV of this program's on average (1.0% of their mean size), and 0.04 eV at worst."], "search": "The learned potential PET-MAD relaxed 72 starts, and then 32 changes to the lowest. Some were set aside, as a spectator rose out of contact with the slab (29 starts); it bonded to a spectator (14 starts); it broke up (5 starts); one of the slab's atoms left its site (5 starts); two spectators came within bonding distance (3 starts). Another learned potential relaxed the lowest again. DFT relaxed 4 of the proposed structures.", "reaction": "2 HI(g) + SiH4(g) → SiHI2* + 2.5 H2(g)", "its_energy_eV": {"covered": {"rev-vdW-DF2": -1.16, "r²SCAN+rVV10": -1.24, "optB88-vdW": -1.35, "RPBE": 0.26, "range": "1.61 eV, 161% of their mean size (0.19 eV without RPBE)", "signs": "differ, but only by RPBE's"}, "clean": {"rev-vdW-DF2": -2.48, "r²SCAN+rVV10": -2.45, "optB88-vdW": -2.49, "RPBE": -1.47}}, "rise_from_the_clean_face_eV": {"rev-vdW-DF2": 1.32, "r²SCAN+rVV10": 1.21, "optB88-vdW": 1.14, "RPBE": 1.73, "range": "0.59 eV, 44% of their mean size (0.18 eV without RPBE)", "signs": "agree"}, "in_rev-vdW-DF2": {"bonded": "Si to 1 Si", "bonded_on_the_clean_face": "I to 1 Si; Si to 1 Si and 1 Ti", "bonds_to_the_slab_Å": {"Si2–Si(s)": [2.41]}, "own_bonds_Å": {"I1–Si2": 2.48, "Si2–H3": 1.5, "Si2–I4": 2.51}, "bader_charge_e": -0.25, "bader_charges_e": {"I1": -0.47, "Si2": 1.3, "H3": -0.63, "I4": -0.45}, "work_function_eV": {"the_layer_alone": 4.3, "with_it": 4.49}, "wavenumbers_cm-1": "28 42 49 51 59 96 216 333 344 615 722 2099", "to_the_nearest_spectators_Å": ["H3–H(l) 1.89", "I1–H(l) 2.87", "H3–H(l) 2.92"], "structure_Å": "I1 0.00 0.00 3.71; Si2 0.94 -1.77 2.25; H3 0.07 -2.97 2.42; I4 2.98 -2.51 3.52; Si(s) 0.99 -1.05 -0.05; H(l) -1.80 -3.11 2.66; H(l) -2.23 1.25 2.40; H(l) -1.90 -5.01 1.73"}, "notes": ["Some of the clean face's values are from a cell of another width."], "doubts": ["Some of these results are doubtful; see the notes after them."], "notes_on_the_results": {"doubts": ["In rev-vdW-DF2 1 of 4 starts of SiHI2* didn't stay as they were. The lowest of those bonded to a spectator, or changed or pushed off one, 0.07 eV below the given state, which may be short-lived."]}, "run_times": ["a search for a fragment's layers with the learned potential PET-MAD (216 atoms): 9,488 s on 16 vCPUs (AMD EPYC).", "anneals by molecular dynamics, and relaxations with a learned potential, and not DFT (166 atoms): 108 s on one shared H100.", "relaxations with a learned potential, and not DFT, 2 runs (166 to 170 atoms): 3 s each on one shared H100.", "rev-vdW-DF2 relaxation of a slab in our DFT code, 9 runs (166 to 170 atoms): 396 to 741 s each on 16 vCPUs (AMD EPYC, Intel Xeon).", "rev-vdW-DF2 single point on a slab in our DFT code, with a search for lower electronic states, 3 runs (166 to 170 atoms): 70 to 356 s each on 16 vCPUs (AMD EPYC, Intel Xeon).", "a search for a fragment's poses with the learned potential PET-MAD (100 atoms): 492 s on 16 vCPUs (AMD EPYC).", "a search for a fragment's poses among spectators with the learned potential PET-MAD (170 atoms): 1,290 s on 16 vCPUs (AMD EPYC).", "r²SCAN+rVV10 single point on a slab in our DFT code, with a search for lower electronic states, 2 runs (166 to 170 atoms): 141 to 147 s each on 16 vCPUs (AMD EPYC).", "optB88-vdW single point on a slab in our DFT code, with a search for lower electronic states, 2 runs (166 to 170 atoms): 44 to 91 s each on 16 vCPUs (AMD EPYC, Intel Xeon).", "RPBE single point on a slab in our DFT code, with a search for lower electronic states, 2 runs (166 to 170 atoms): 40 s each on 16 vCPUs (AMD EPYC, Intel Xeon).", "rev-vdW-DF2 force constants of an adsorbate by finite differences in our DFT code (170 atoms): 449 s on 16 vCPUs (AMD EPYC)."]}